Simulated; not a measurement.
{"formula": "AgCu2TaSe4", "space_group": "P-42m", "property": "Pockels effect", "method": {"name": "r²SCAN perturbation theory for χ⁽²⁾, the Raman tensors and the Born charges, and r²SCAN+rVV10 finite displacements for the vibrations at Γ, in a clamped cell at 0 K and at low optical frequency", "program": "The DFT code, with our own scripts for combining those by Veithen, Gonze and Ghosez's formula", "known_error": "In our tests on ten bulk crystals with gaps over 1.5 eV in r²SCAN, a main entry was typically 16% from the measured one and 0.6 to 1.3 times it, but three or four times off against films of AlN and GaN, and other entries were rougher."}, "notes": ["r is in Voigt's notation, with x, y and z along a, b and c. Symmetry gives the entries that aren't listed, and all change sign in the inverted crystal.", "Each largest value is over all polarisations of the light and directions of the field. The field's sense, which isn't given, is the one that makes r positive, and its parts' signs follow that.", "A field E changes the refractive index n by −n³rE/2.", "Copper's filled 3d levels lie too high in r²SCAN, which often makes the gap far too narrow, so the electrons' response may be several times too large.", "A direction in square brackets is a lattice vector's.", "The values leave out spin–orbit coupling.", "The remaining notes are on the crystal's structure and ground state.", "r²SCAN+rVV10 puts Cu's and Ag's filled d levels too high, so such a compound's gap is typically 0.6 to 1.1 eV too narrow, and can close."], "structure": {"cell": {"a": 5.651, "c": 6.056}, "sites": [["Ag", "1a", 0, 0, 0], ["Cu", "2f", 0.5, 0, 0.5], ["Ta", "1c", 0, 0, 0.5], ["Se", "4n", 0.2555, 0.2555, 0.2748]], "relaxed_in": "r²SCAN+rVV10", "starting_structure": "a calculated one, made by putting other elements into a structure from the Materials Project or the Crystallography Open Database and relaxing it with the learned potential PET-OMat"}, "values": {"largest_r_pm_per_V": 0.46, "largest_n3r_pm_per_V": 7.14, "largest_n3r_over_the_permittivity_along_the_field_pm_per_V": 1.1, "of_the_largest_r": {"light_polarised": "along [111]", "field": "at θ = 59° from z and φ = 45° from x", "electrons_part_pm_per_V": 0.72, "ions_part_pm_per_V": -0.26, "clamped_permittivity_along_the_field": 6.58, "vibrations_that_give_most": [{"frequency_cm-1": 52, "part_pm_per_V": -0.11, "kinetic_energy": "53% on Ag, 28% on Se and 18% on Cu"}, {"frequency_cm-1": 116, "part_pm_per_V": -0.07, "kinetic_energy": "33% on Ta, 25% on Cu, 24% on Se and 17% on Ag"}, {"frequency_cm-1": 107, "part_pm_per_V": -0.07, "kinetic_energy": "44% on Ag, 33% on Se and 23% on Ta"}]}, "of_the_largest_n3r_over_the_permittivity": {"light_polarised": "at θ = 59° from z and φ = 45° from x", "field": "at θ = 47° from z and φ = 45° from x", "refractive_index": 2.499, "r_pm_per_V": 0.45, "electrons_part_pm_per_V": 0.71, "ions_part_pm_per_V": -0.25, "clamped_permittivity_along_the_field": 6.45, "vibrations_that_give_most": [{"frequency_cm-1": 107, "part_pm_per_V": -0.11, "kinetic_energy": "44% on Ag, 33% on Se and 23% on Ta"}, {"frequency_cm-1": 52, "part_pm_per_V": -0.08, "kinetic_energy": "53% on Ag, 28% on Se and 18% on Cu"}]}, "r_pm_per_V": {"r41": 0.41, "r63": 0.38}, "electrons_parts_pm_per_V": {"r41": 0.64, "r63": 0.58}, "ions_parts_pm_per_V": {"r41": -0.23, "r63": -0.21}, "refractive_indices_for_light_polarised": {"across c": 2.533, "along c": 2.412}}, "ground_state": {"method": "r²SCAN+rVV10", "program": "dft", "energy_above_hull_meV_per_atom": 0, "magnetic_order": "none"}, "notes_on_the_results": {"notes": ["The electrons' response keeps r²SCAN's own gap, which is about 1.7 eV on its k-mesh, though a mesh can miss the band edges. The cell is clamped, as above its acoustic resonances, so the part that a piezoelectric strain adds is left out.", "The product n³r is largest for about the same light and field as r."]}, "run_times": {"this_property": ["r²SCAN DFPT Raman tensors and χ⁽²⁾ with their ground state (8 atoms, 4×4×4 k-mesh, 6×6×6 k-mesh for the density and further k-points of its own for the field's response): 91 s on 16 vCPUs (Intel Xeon).", "r²SCAN+rVV10 finite-difference Γ-point phonons with their ground state (8 atoms, 5×5×5 k-mesh): 38 s on 16 vCPUs (AMD EPYC).", "r²SCAN DFPT permittivity and Born charges with their ground state (8 atoms, 5×5×5 k-mesh, further k-points of its own for the field's response): 80 s on 4 vCPUs (Intel Xeon Platinum 8259CL).", "Together these used 40 vCPU-minutes."]}}